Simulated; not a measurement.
{"fragment": "Ni(Me-amd)2", "formula": "NiC8H18N4", "abbreviations": {"Me-amd": "N,N'-dimethylacetamidinate, C4H9N2"}, "face": "NiSi(010)", "about": "Part of a network of reactions for the thermal atomic layer deposition of NiSi on itself. The slab was cut from the crystal at rev-vdW-DF2's lattice (a = 5.156, b = 3.364, c = 5.600 Å), and is 6.7 Å thick, with its lowest 40% of atoms held and Ni and Si outermost. In rev-vdW-DF2 its surface energy is 16% above that of the lowest face that was tried, (111), at chemical potentials midway between those of the film's equilibria with its two neighbouring solids. In rev-vdW-DF2's tests of this slab with Cl, CO and an adatom, a finer k-mesh than the energies' moved an energy of adsorption by up to 0.01 eV (0.9%), a wider cell (where the site was the same) by 0.05 eV (3.9%), and more held layers by 0.03 eV (2.3%), where the percentages are of those energies' mean size. Large adsorbates in the wide cell also shift the top atoms sideways, by up to 0.5 Å, which those tests don't cover. ", "method": "Plane-wave PAW DFT. rev-vdW-DF2 made the structures and vibrations, from starts that learned potentials proposed, and r²SCAN+rVV10, optB88-vdW and RPBE are single points on those structures. optB88-vdW is close kin to rev-vdW-DF2, so their agreement shows little, and RPBE has no dispersion, so it binds large fragments too weakly. A star marks what is adsorbed. Each fragment is alone in its cell on a clean face, where a film that grows is crowded and rough. Energies are electronic, with no zero-point energy unless they say so. The slab is Ni60Si60, with its lowest 48 atoms held, in a cell of 1.73 nm² by 25 Å, with a dipole correction. Its k-mesh is 2×2 shifted for structures and 3×3 shifted for energies, which are extrapolated from a Gaussian smearing of 0.2 eV. Each energy had a search for lower electronic states. rev-vdW-DF2's also tested for a magnet, and the other methods have spin only where it found one. Free molecules and solids were relaxed in rev-vdW-DF2 too, in cells and meshes of their own, and each method has one cutoff for them and the slab. Atoms count as bonded within 1.22 times the sum of their covalent radii plus 0.1 Å, and hollows of different stacking aren't told apart. Wavenumbers are with the slab held still, so by the reduced mass the stretch of a bond to one of its atoms is too low, by up to about half where that atom is much the lighter.", "search": "The learned potential PET-MAD relaxed 112 starts, which were made by bringing the free molecule down onto the face, and as that could put its centre on the slab, 72 more that were docked. It then tried 96 changes to the lowest. Another learned potential relaxed 144 more starts. DFT relaxed 4 of the proposed structures.", "known_errors": ["Against 9 binding energies of H, O and small molecules on Ru, Rh and Ir, derived from measurements, the mean absolute error was 0.33 eV (29% of the mean size) in rev-vdW-DF2, 0.49 (43%) in r²SCAN+rVV10, 0.33 (29%) in optB88-vdW and 0.29 (25%) in RPBE. In rev-vdW-DF2, all of them were too strong. RPBE's error is mostly that of NH₃ and two alkanes, which it binds too weakly or not at all. In rev-vdW-DF2, 7 differences between them of over 0.2 eV (0.61 on average) were 25% off, and 100% had the right sign. So rev-vdW-DF2 missed our pass mark (0.2 eV and 25%, with differences under 50% off and 85% right in sign). Trends between faces are barely tested. No measured case had a halogen, a precursor or a large ligand, or was on Mo or a compound.", "In all 26 whole reactions that were checked against tabulated enthalpies (of metal halides, carbonyls and RuO₄), all four methods put the way from the gaseous precursor to the film too far uphill, by a mean 1.6 to 1.9 eV a molecule (47% to 57% of the mean size). Their spread doesn't show this error, and how it's shared among the steps is unknown.", "A random 75 early fragments were searched again, about three times as hard and from another seed. In rev-vdW-DF2 that found a state over 0.1 eV lower (3% of a mean formation energy) in 6 of them, by at most 0.8 eV. The larger ones among them had had about 50 to 65 starts on PET-MAD, where later ones have 112."], "first_starts_that_became_something_else_on_PET-MAD": {"Ni(Me-amd)* + Me-amd*": 3}, "adsorption_energy_eV": {"reaction": "Ni(Me-amd)2(g) → Ni(Me-amd)2*", "rev-vdW-DF2": -4.97, "r²SCAN+rVV10": -5.52, "optB88-vdW": -4.86, "signs": "agree"}, "formation_energy_eV": {"reaction": "Ni(solid) + 8 CH4(g) + 4 NH3(g) → Ni(Me-amd)2* + 13 H2(g)", "rev-vdW-DF2": 5.47, "r²SCAN+rVV10": 6.18, "optB88-vdW": 5.35, "signs": "agree"}, "desorption": {"about": "Whole, by detailed balance with an ideal gas, assuming that every collision sticks with no barrier, on 15 sites a nm². It may react sooner. The adsorbate's atoms vibrate harmonically on a rigid slab, with imaginary modes and those under 50 cm⁻¹ raised to that, which understates the entropy of what is loosely bound.", "°C": [200, 300, 400], "rev-vdW-DF2_zero_point_change_on_adsorbing_eV": 0.11, "free_energy_of_adsorption_at_10_Pa_eV": {"rev-vdW-DF2": [-3.17, -2.81, -2.45], "r²SCAN+rVV10": [-3.72, -3.36, -3.0], "optB88-vdW": [-3.06, -2.7, -2.35], "RPBE": [-1.1, -0.74, -0.38]}, "log10_rate_constant_per_s": {"rev-vdW-DF2": [-30.0, -21.0, -14.7], "r²SCAN+rVV10": [-35.8, -25.8, -18.8], "optB88-vdW": [-28.9, -20.1, -13.9], "RPBE": [-8.0, -2.8, 0.8], "range": [27.8, 23.0, 19.6], "range_without_RPBE": [6.9, 5.7, 4.9]}}, "in_rev-vdW-DF2": {"bonded": "Ni to 2 Ni and 3 Si; N to 1 Si (×2); N to 1 Ni", "bonds_to_the_slab_Å": {"Ni1–Si(s)": [2.2, 2.39, 2.69], "Ni1–Ni(s)": [2.49, 2.6], "N6–Si(s)": [1.89], "N12–Ni(s)": [2.03], "N27–Si(s)": [1.83]}, "own_bonds_Å": {"Ni1–N6": 2.21, "C2–N6": 1.48, "N6–C7": 1.41, "C7–C8": 1.5, "C7–N12": 1.3, "N12–C13": 1.47, "Ni1–N21": 1.96, "C17–N21": 1.47, "N21–C22": 1.32, "C22–C23": 1.51, "C22–N27": 1.36, "N27–C28": 1.46}, "bader_charge_e": -1.24, "bader_charges_e": {"Ni1": 0.11, "C2": 0.29, "N6": -1.32, "C7": 0.97, "C8": 0.01, "N12": -1.11, "C13": 0.31, "C17": 0.33, "N21": -1.1, "C22": 1.01, "C23": 0.01, "N27": -1.41, "C28": 0.32}, "work_function_eV": {"clean": 5.02, "with_it": 3.48}, "d_band_centre_of_the_bonded_atoms_when_clean_eV": -2.02, "largest_move_of_a_slab_atom_Å": 0.73, "wavenumbers_cm-1": "53 55 67 85 88 95 100 110 119 149 160 165 187 194 200 218 235 247 259 264 273 287 305 326 334 375 390 401 427 499 529 541 558 610 634 786 822 939 973 994 1002 1009 1024 1068 1071 1089 1093 1099 1105 1106 1134 1134 1158 1249 1345 1350 1353 1378 1384 1398 1402 1407 1412 1419 1427 1429 1432 1437 1440 1446 1448 1458 1464 1518 1548 2875 2897 2905 2912 2930 2943 2946 2948 2969 2970 2978 3008 3011 3016 3019 3051 3073 3074", "poses_and_their_eV_above_it_on_the_structures_mesh": [["Ni to 2 Ni and 3 Si; N to 1 Si (×2); N to 1 Ni", 0.0], ["Ni to 2 Ni and 2 Si; N to 1 Si (×2); N to 1 Ni", 0.01]], "structure_Å": "Ni1 0.00 0.00 0.78; C2 -1.58 -2.25 2.48; H3 -2.55 -2.77 2.61; H4 -1.11 -2.11 3.46; H5 -0.94 -2.91 1.87; N6 -1.72 -0.97 1.76; C7 -2.18 0.11 2.55; C8 -3.00 -0.19 3.78; H9 -2.37 -0.24 4.68; H10 -3.51 -1.16 3.67; H11 -3.76 0.58 3.93; N12 -1.90 1.33 2.18; C13 -2.29 2.43 3.07; H14 -2.07 2.19 4.13; H15 -3.36 2.67 2.97; H16 -1.72 3.32 2.78; C17 1.58 -1.16 3.06; H18 0.96 -1.99 2.71; H19 1.38 -1.00 4.14; H20 2.63 -1.47 2.94; N21 1.27 0.04 2.27; C22 1.95 1.14 2.56; C23 2.97 1.14 3.67; H24 3.61 2.02 3.62; H25 3.61 0.25 3.59; H26 2.48 1.11 4.66; N27 1.73 2.27 1.84; C28 2.23 3.54 2.36; H29 3.32 3.66 2.18; H30 1.71 4.36 1.84; H31 2.03 3.64 3.44; Si(s) -1.53 0.50 -1.37; Ni(s) 0.81 0.39 -1.55; Si(s) 0.85 2.17 0.24; Si(s) 1.35 -1.49 -0.13; Ni(s) -1.49 2.08 0.34; Si(s) -2.48 -1.26 0.06"}, "doubts": ["Some of these results are doubtful; see the notes after them."], "notes_on_the_results": {"doubts": ["It moves distant atoms of the slab by up to 0.48 Å, so its energy may include a change of the face itself.", "In DFT 2 of its 4 starts didn't stay whole, and the lowest of those became Ni(Me-amd)* + Me-amd*, so this minimum may be a high and short-lived one, whose energy is no guide to how strongly the face binds it."]}, "run_times": ["a search for a fragment's poses with the learned potential PET-MAD (151 atoms): 3,992 s on 16 vCPUs (Intel Xeon).", "relaxations with a learned potential, and not DFT (151 atoms): 83 s on one shared H100.", "rev-vdW-DF2 relaxation of a slab, 5 runs (120 to 151 atoms): 128 to 2,628 s each on 16 vCPUs (Intel Xeon).", "rev-vdW-DF2 single point on a slab, with a search for lower electronic states, 4 runs (120 to 151 atoms): 95 to 1,460 s each on 16 vCPUs (Intel Xeon).", "r²SCAN+rVV10 single point on a slab, with a search for lower electronic states, 2 runs (120 to 151 atoms): 472 to 665 s each on 16 vCPUs (Intel Xeon).", "optB88-vdW single point on a slab, with a search for lower electronic states, 2 runs (120 to 151 atoms): 95 to 124 s each on 16 vCPUs (AMD EPYC).", "RPBE single point on a slab, with a search for lower electronic states, 2 runs (120 to 151 atoms): 117 to 119 s each on 16 vCPUs (Intel Xeon).", "rev-vdW-DF2 force constants of an adsorbate by finite differences in the DFT code, 6 runs (151 atoms): 944 to 3,131 s each on 16 vCPUs (AMD EPYC, Intel Xeon)."]}